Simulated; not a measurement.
{"series": "Core levels after adsorption of ethyl compounds, EtX, on bare TiN(100)", "what_changes": "the head group X", "about": "These values are gathered from the members' own records, and the series may have further members that aren't given here. A pair of members is compared in the methods that have both. The methods disagree on it if two put it in opposite orders, each by more than any stated margin, and it's otherwise too close to tell if one is within that margin. Signs are counted likewise. A percentage is null where the mean size is within the margin. Agreement between methods doesn't show that they're right.", "quantities": [{"quantity": "O 1s binding energy from the Fermi level, in eV", "methods_and_checks": ["Plane-wave PAW DFT in VASP 6.6.1, as the difference of total energies with and without a core hole, corrected on a surface for the hole's periodic images. Each functional takes the same structure, which r²SCAN+rVV10 in our DFT code relaxed, mostly from a learned potential's proposal. Each element's binding energies are tied to one measured line, so the functionals' agreement on their size shows little, and it's their changes between members that test them. The runs have a frozen core, and on our test molecules r²SCAN's 2p shifts of Al, Si, P and S were on average 6 to 7% larger than all-electron PySCF's, by up to 0.6 eV, and some metals' were off by as large a share or more. A small shift whose initial- and final-state parts nearly cancel can be off by a larger one. A member with unlike atoms of an element gives the sort that its note names. Unless the quantity names an element, that atom can be of another element from one member to the next, as the one that binds comes first. Outside metals each face has its own zero, its vacuum level, so a change of binding energy between faces includes that of their potentials, and spectra wouldn't show it as it stands. Members can differ in their site and coverage, and their own records have the known errors."], "members": [{"member": "EtOH", "note": "1s of O in EtOH, bonded to H and C, and to Ti of the surface; its own record has a doubt; its sort is unchecked against measurements. With a hole in every cell the work function is under 2 eV, so the species probably draws too many electrons.", "r²SCAN": 534.26, "RPBE": 534.12, "PBEsol": 534.12}, {"member": "EtCOOH", "note": "1s of O in EtCOOH, bonded to C, and to Ti of the surface; its sort is unchecked against measurements", "r²SCAN": 532.75, "RPBE": 532.54, "PBEsol": 532.68}], "agreement": {"margin": 0.1, "all methods": {"on_each_member's_sign": {"agree": 2, "disagree": 0}, "on_each_pair's_order": {"agree": 1, "disagree": 0}}, "RPBE against r²SCAN": {"on_each_member's_sign": {"agree": 2, "disagree": 0}, "on_each_pair's_order": {"agree": 1, "disagree": 0}, "mean_difference": -0.175, "mean_absolute_difference_as_percent_of_the_mean_size": 0.0, "mean_absolute_difference_in_changes_between_members_as_percent_of_their_mean_size": 4.6}, "PBEsol against r²SCAN": {"on_each_member's_sign": {"agree": 2, "disagree": 0}, "on_each_pair's_order": {"agree": 1, "disagree": 0}, "mean_difference": -0.105, "mean_absolute_difference_as_percent_of_the_mean_size": 0.0, "mean_absolute_difference_in_changes_between_members_as_percent_of_their_mean_size": 4.6}}}, {"quantity": "shift of the named atom's line from the free molecule's, in eV", "methods_and_checks": ["Plane-wave PAW DFT in VASP 6.6.1, as the difference of total energies with and without a core hole, corrected on a surface for the hole's periodic images. Each functional takes the same structure, which r²SCAN+rVV10 in our DFT code relaxed, mostly from a learned potential's proposal. Each element's binding energies are tied to one measured line, so the functionals' agreement on their size shows little, and it's their changes between members that test them. The runs have a frozen core, and on our test molecules r²SCAN's 2p shifts of Al, Si, P and S were on average 6 to 7% larger than all-electron PySCF's, by up to 0.6 eV, and some metals' were off by as large a share or more. A small shift whose initial- and final-state parts nearly cancel can be off by a larger one. A member with unlike atoms of an element gives the sort that its note names. Unless the quantity names an element, that atom can be of another element from one member to the next, as the one that binds comes first. Outside metals each face has its own zero, its vacuum level, so a change of binding energy between faces includes that of their potentials, and spectra wouldn't show it as it stands. Members can differ in their site and coverage, and their own records have the known errors."], "members": [{"member": "EtOH", "note": "1s of O in EtOH, bonded to H and C, and to Ti of the surface; counted from free EtOH's O bonded to H and C; its own record has a doubt; its sort is unchecked against measurements. With a hole in every cell the work function is under 2 eV, so the species probably draws too many electrons.", "r²SCAN": -1.79, "RPBE": -1.98, "PBEsol": -1.81}, {"member": "EtSH", "note": "2p3/2 of S in EtSH, bonded to H and C, and to Ti of the surface; counted from free EtSH's S bonded to H and C; its sort is unchecked against measurements", "r²SCAN": -2.12, "RPBE": -2.29, "PBEsol": -2.04}, {"member": "EtCOOH", "note": "1s of O in EtCOOH, bonded to C, and to Ti of the surface; counted from free EtCOOH's O bonded to C; its sort is unchecked against measurements", "r²SCAN": -2.6, "RPBE": -2.78, "PBEsol": -2.54}, {"member": "EtI", "note": "3d5/2 of I in EtI, bonded to C, and to Ti of the surface; counted from free EtI's I bonded to C; its sort is unchecked against measurements", "r²SCAN": -2.84, "RPBE": -3.0, "PBEsol": -2.74}], "agreement": {"margin": 0.1, "all methods": {"on_each_member's_sign": {"agree": 4, "disagree": 0}, "on_each_pair's_order": {"agree": 6, "disagree": 0}}, "RPBE against r²SCAN": {"on_each_member's_sign": {"agree": 4, "disagree": 0}, "on_each_pair's_order": {"agree": 6, "disagree": 0}, "mean_difference": -0.175, "mean_absolute_difference_as_percent_of_the_mean_size": 7.5, "mean_absolute_difference_in_changes_between_members_as_percent_of_their_mean_size": 2.8}, "PBEsol against r²SCAN": {"on_each_member's_sign": {"agree": 4, "disagree": 0}, "on_each_pair's_order": {"agree": 6, "disagree": 0}, "mean_difference": 0.055, "mean_absolute_difference_as_percent_of_the_mean_size": 2.8, "mean_absolute_difference_in_changes_between_members_as_percent_of_their_mean_size": 10.5}}}, {"quantity": "C 1s binding energy from the Fermi level, in eV", "methods_and_checks": ["Plane-wave PAW DFT in VASP 6.6.1, as the difference of total energies with and without a core hole, corrected on a surface for the hole's periodic images. Each functional takes the same structure, which r²SCAN+rVV10 in our DFT code relaxed, mostly from a learned potential's proposal. Each element's binding energies are tied to one measured line, so the functionals' agreement on their size shows little, and it's their changes between members that test them. The runs have a frozen core, and on our test molecules r²SCAN's 2p shifts of Al, Si, P and S were on average 6 to 7% larger than all-electron PySCF's, by up to 0.6 eV, and some metals' were off by as large a share or more. A small shift whose initial- and final-state parts nearly cancel can be off by a larger one. A member with unlike atoms of an element gives the sort that its note names. Unless the quantity names an element, that atom can be of another element from one member to the next, as the one that binds comes first. Outside metals each face has its own zero, its vacuum level, so a change of binding energy between faces includes that of their potentials, and spectra wouldn't show it as it stands. Members can differ in their site and coverage, and their own records have the known errors."], "members": [{"member": "EtOH", "note": "1s of C in EtOH, bonded to 2 H, O and C; its own record has a doubt; its sort is unchecked against measurements. With a hole in every cell the work function is under 2 eV, so the species probably draws too many electrons.", "r²SCAN": 287.97, "RPBE": 287.77, "PBEsol": 287.73}, {"member": "EtSH", "note": "1s of C in EtSH, bonded to 2 H, C and S; its own record has a doubt; its sort is unchecked against measurements. With a hole in every cell the work function is under 2 eV, so the species probably draws too many electrons.", "r²SCAN": 286.56, "RPBE": 286.42, "PBEsol": 286.44}, {"member": "EtCOOH", "note": "1s of C in EtCOOH, bonded to 2 O and C; its sort is unchecked against measurements", "r²SCAN": 287.68, "RPBE": 287.46, "PBEsol": 287.63}, {"member": "EtI", "note": "1s of C in EtI, bonded to 2 H, C and I; its sort is unchecked against measurements", "r²SCAN": 285.13, "RPBE": 285.08, "PBEsol": 285.2}], "agreement": {"margin": 0.1, "all methods": {"on_each_member's_sign": {"agree": 4, "disagree": 0}, "on_each_pair's_order": {"agree": 5, "disagree": 0, "too_close_to_tell": 1}}, "RPBE against r²SCAN": {"on_each_member's_sign": {"agree": 4, "disagree": 0}, "on_each_pair's_order": {"agree": 6, "disagree": 0}, "mean_difference": -0.153, "mean_absolute_difference_as_percent_of_the_mean_size": 0.1, "mean_absolute_difference_in_changes_between_members_as_percent_of_their_mean_size": 5.9}, "PBEsol against r²SCAN": {"on_each_member's_sign": {"agree": 4, "disagree": 0}, "on_each_pair's_order": {"agree": 5, "disagree": 0, "too_close_to_tell": 1}, "mean_difference": -0.085, "mean_absolute_difference_as_percent_of_the_mean_size": 0.0, "mean_absolute_difference_in_changes_between_members_as_percent_of_their_mean_size": 10.4}}}, {"quantity": "shift from the substrate's own line, of a surface atom that the species has changed, in eV", "methods_and_checks": ["Plane-wave PAW DFT in VASP 6.6.1, as the difference of total energies with and without a core hole, corrected on a surface for the hole's periodic images. Each functional takes the same structure, which r²SCAN+rVV10 in our DFT code relaxed, mostly from a learned potential's proposal. Each element's binding energies are tied to one measured line, so the functionals' agreement on their size shows little, and it's their changes between members that test them. The runs have a frozen core, and on our test molecules r²SCAN's 2p shifts of Al, Si, P and S were on average 6 to 7% larger than all-electron PySCF's, by up to 0.6 eV, and some metals' were off by as large a share or more. A small shift whose initial- and final-state parts nearly cancel can be off by a larger one. A member with unlike atoms of an element gives the sort that its note names. Unless the quantity names an element, that atom can be of another element from one member to the next, as the one that binds comes first. Outside metals each face has its own zero, its vacuum level, so a change of binding energy between faces includes that of their potentials, and spectra wouldn't show it as it stands. Members can differ in their site and coverage, and their own records have the known errors."], "members": [{"member": "EtOH", "note": "2p3/2 of surface Ti bonded to 5 N, and to O of the species; its sort is unchecked against measurements", "r²SCAN": 0.16, "RPBE": 0.13, "PBEsol": 0.13}, {"member": "EtSH", "note": "2p3/2 of surface Ti bonded to 5 N, and to S of the species; its sort is unchecked against measurements", "r²SCAN": 0.08, "RPBE": 0.05, "PBEsol": 0.05}, {"member": "EtCOOH", "note": "2p3/2 of surface Ti bonded to 5 N, and to O of the species; its sort is unchecked against measurements", "r²SCAN": 0.19, "RPBE": 0.15, "PBEsol": 0.16}, {"member": "EtI", "note": "2p3/2 of surface Ti bonded to 5 N, and to I of the species; its sort is unchecked against measurements", "r²SCAN": 0.09, "RPBE": 0.06, "PBEsol": 0.06}], "agreement": {"margin": 0.1, "all methods": {"on_each_member's_sign": {"agree": 2, "disagree": 0, "too_close_to_tell": 2}, "on_each_pair's_order": {"agree": 0, "disagree": 0, "too_close_to_tell": 6}}, "RPBE against r²SCAN": {"on_each_member's_sign": {"agree": 2, "disagree": 0, "too_close_to_tell": 2}, "on_each_pair's_order": {"agree": 0, "disagree": 0, "too_close_to_tell": 6}, "mean_difference": -0.0325, "mean_absolute_difference_as_percent_of_the_mean_size": 25.0, "mean_absolute_difference_in_changes_between_members_as_percent_of_their_mean_size": null}, "PBEsol against r²SCAN": {"on_each_member's_sign": {"agree": 2, "disagree": 0, "too_close_to_tell": 2}, "on_each_pair's_order": {"agree": 1, "disagree": 0, "too_close_to_tell": 5}, "mean_difference": -0.03, "mean_absolute_difference_as_percent_of_the_mean_size": 23.1, "mean_absolute_difference_in_changes_between_members_as_percent_of_their_mean_size": null}}}]}